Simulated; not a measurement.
{"formula": "Tl2Ni(H2P2O7)2·2H2O", "space_group": "P-1", "property": "effective masses", "method": {"name": "r²SCAN+U+rVV10 without spin–orbit coupling or phonons, as the bare bands' conductivity masses, averaged over each edge's carriers at 300 K", "program": "The DFT code and BoltzTraP2 26.3.1"}, "notes": ["A carrier's mass is the harmonic mean over directions.", "The distance to the next band is the least at one k-point, among the states within 0.1 eV of the edge.", "A density-of-states mass is that of one band with both spins which would hold as many carriers.", "Spin–orbit coupling on its heavy atoms can change the masses markedly.", "The moments are held in their order, which a real crystal may have lost at 300 K. Another order, even of nearly the same energy, can halve or double a heavy mass.", "These masses can depend strongly on the U, and with the same U two codes differed by a quarter in one of our tests. Real carriers in such a crystal may hop as small polarons, which are left out.", "Coordinates of k are in the reciprocal axes of the conventional cell.", "The remaining notes are on the crystal's structure and ground state.", "In our tests on oxides of divalent Mn or Ni, the gap in r²SCAN with a U was mostly too narrow, by up to 1.8 eV.", "With spin–orbit coupling a gap in r²SCAN+U+rVV10 is usually too narrow, so it needn't be nearer the real one than the gap without.", "r²SCAN+U+rVV10 can choose the wrong magnetic order, or give one to a crystal that really has none."], "caution": "Some of these results are doubtful; see the notes after them.", "structure": {"cell": {"a": 6.87, "b": 7.221, "c": 7.588, "alpha": 80.85, "beta": 70.3, "gamma": 85.49}, "sites": [["Tl", "2i", 0.4102, 0.7844, 0.1981], ["Ni", "1a", 0, 0, 0], ["H", "2i", 0.1117, 0.3312, 0.803], ["H", "2i", 0.1097, 0.1931, 0.6603], ["H", "2i", 0.2406, 0.4681, 0.0513], ["H", "2i", 0.4118, 0.2279, 0.4342], ["P", "2i", 0.1488, 0.2286, 0.2713], ["P", "2i", 0.2689, 0.7027, 0.7372], ["O", "2i", 0.0406, 0.2244, 0.7886], ["O", "2i", 0.0946, 0.7324, 0.6346], ["O", "2i", 0.1842, 0.1104, 0.1162], ["O", "2i", 0.2368, 0.51, 0.8527], ["O", "2i", 0.2238, 0.1455, 0.432], ["O", "2i", 0.2496, 0.4238, 0.184], ["O", "2i", 0.2627, 0.8629, 0.8436], ["O", "2i", 0.4651, 0.7058, 0.558]], "relaxed_in": "r²SCAN+U+rVV10 (U = 2.4 eV on Ni)", "starting_structure": "a calculated one from the Materials Project"}, "values": {"electron_mass_mₑ": 4.9, "electron_masses_by_direction_mₑ": {"at 21° from [01−1]": 4.0, "at 21° from [111]": 4.7, "at 18° from [1−1−1]": 6.6}, "electron_density_of_states_mass_mₑ": 2.5, "effective_density_of_conduction_states_at_300_K_per_cm3": 9.7e+19, "conduction_bottom_at": "zone-boundary point k = (0, 0.5, 0.5)", "distance_to_the_next_conduction_band_of_its_spin_eV": 0.01, "distance_to_the_conduction_bottom_of_the_other_spin_eV": 0.35, "hole_mass_mₑ": 4.2, "hole_masses_by_direction_mₑ": {"at 16° from [1−10]": 2.7, "at 13° from [110]": 3.9, "at 2° from the normal to the ab plane": 12}, "hole_density_of_states_mass_mₑ": 2.6, "effective_density_of_valence_states_at_300_K_per_cm3": 1.1e+20, "valence_top_at": "zone-boundary point k = (0.5, 0.5, 0)", "distance_to_the_next_valence_band_of_its_spin_eV": 0.13, "distance_to_the_valence_top_of_the_other_spin_eV": 0.05}, "ground_state": {"method": "r²SCAN+U+rVV10", "program": "dft", "energy_above_hull_meV_per_atom": 0, "magnetic_order": "ferromagnetic", "kind_of_order_is_decided_in_this_method": false}, "notes_on_the_results": {"notes": ["The remaining notes are on the crystal's structure and ground state.", "The crystal's strongest bonds, judged by their lengths, formed layers before its relaxation, and now form a three-dimensional network.", "The magnetic order is undecided, since the lowest states are too close to rank with confidence.", "The gap depends on the order: in r²SCAN+U+rVV10 and on the same k-points, another state, with opposed spins and no net moment, has a gap that is 0.06 eV wider."], "on_the_method": {"known_error": "We have no test on magnets or on bands as narrow as its electrons' and holes', whose masses depend strongly on the functional and the U, and whose real carriers often hop as small polarons."}}, "run_times": {"this_property": ["r²SCAN+U+rVV10 single point with band energies, 5 runs (31 atoms, 144 k-points, spin-polarised): from 45 s (bands at 76 k-points) to 79 s (bands at 320 k-points) on 16 vCPUs (AMD EPYC), summing to 5.3 min.", "BoltzTraP2, band interpolation and Boltzmann transport (31 atoms, 13 bands, 521 irreducible k-points): 12 s on 4 vCPUs (AMD EPYC).", "Together these used 85 vCPU-minutes."]}}